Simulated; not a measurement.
{"material": "ScPd2Ga", "space_group": "Fm-3m (225)", "method": "Plane-wave PAW DFT in our DFT code, on a perfect, fully ordered crystal, which may really be disordered, or stable only at another pressure or temperature. The main method, r²SCAN, relaxed it at 0 K within its space group, and searched its primitive cell for a lower electronic or magnetic state. Its Fermi surface is in r²SCAN, PBEsol, LAK (the meta-GGA of Lebeda, Aschebrock and Kümmel), HSE06 and r²SCAN with spin–orbit coupling, all from that structure and any moments, with no further search. Spin–orbit coupling is left out unless it's named. The interpolated bands were cut into sheets at a row of energies, for a thermal mean at 295 K, and Chambers's formula was summed over the electrons' semiclassical orbits on them, without magnetic breakdown. Except in any section on phonons, the scattering isn't calculated. Every state is assumed to have either the same mean free path λ or the same relaxation time, whose size then cancels from the weak-field Hall coefficient.", "definitions": "The Hall tensor R is that of E = (R B) × J, and is negative for electrons. Its mean is a third of its trace. The Hall density is 1/|eR|, from that mean, and counts the carriers only for a single round pocket. ρλ is the resistivity times an equal path, and its mean is that of the mean conductivity. The Hall mobility is the size of the mean R over the mean resistivity, so in an anisotropic metal it mixes directions. It's left out where the anisotropy is extreme, or puts it above the mobility for every choice of axes. The ballistic conductance is per area of the named plane. x lies along a, y in the plane of a and b, and z at right angles to both.", "tests": "Our tests, as shares of a Hall tensor's largest component (or of 0.5e-10 m³/C, if that is more), for assumed scattering: in the main method, finer meshes and sheets moved about 4,000 metals' tensors at 0 K by a median 0.3%, about one in 100 by over 10%, and the worst by 56%. Our own sum over the triangles stands in for the orbits where the usual sheets failed, where ρλ differs over tenfold between directions, or where the tensors at 0 and 295 K lie very far apart. In PBEsol, VASP with BoltzTraP2 repeated 131 cells of up to 8 atoms within a median 2.5% for equal paths and 5% for equal times, though a tenth were over about 20% off, and the worst 73%. The finer settings moved the mean transverse magnetoresistance at 100 T nm by a median 0.3% of itself and up to 20%, where it's over 0.001%. HSE06's k-mesh is twice as coarse as the others', and neither it nor the phonons' meshes were tested.", "lab_check": "Our Hall coefficients missed their lab check, which was fixed beforehand for equal paths. In 15 nonmagnetic compounds at room temperature, two of them silicides and none an aluminide, the main method's differed from the measured ones by a median 59%, with one sign wrong, and 5 of 14 elements' signs were wrong too. For equal times the compounds' differed by 57%, with no sign wrong. With the phonons' own scattering they differed by 39%, with no sign wrong, in the 14 that gave a value. Most of the measurements are of films or were read off figures, and three doubtful ones were left out. Other studies of three of our worst misses, which we looked for only afterwards, differ from those used by up to tenfold and lie nearer to ours, so these figures may overstate our errors up to twofold.", "series": ["Crystals in Fm-3m with 1 Ga, 1 Sc and 2 X in the primitive cell: Hall coefficients", "Crystals in Fm-3m with 2 Pd, 1 Sc and 1 X in the primitive cell: Hall coefficients"], "doubts": ["Some of these results are doubtful; see the notes after them."], "with_the_phonons'_scattering": {"method": "The linearised Boltzmann equation was solved at 295 K, at each functional's own 0 K lattice and without spin–orbit coupling, with harmonic phonons and their couplings from density-functional perturbation theory. It leaves out thermal expansion, anharmonicity, defects and all other scattering. The mean free path is ρλ over the resistivity, averaged over three axes.", "no_result": {"r²SCAN": "Its harmonic phonons have imaginary modes, of up to 4.2i meV, beside which the scattering has no converged value.", "PBEsol": "Its harmonic phonons have imaginary modes, of up to 4.7i meV, beside which the scattering has no converged value.", "RPBE": "Its harmonic phonons have imaginary modes, of up to 3.2i meV, beside which the scattering has no converged value."}}, "Hall_coefficient_at_295_K_for_assumed_scattering_1e-10_m3_C": {"r²SCAN": {"equal_mean_free_paths": 1.04, "equal_relaxation_times": 0.445}, "PBEsol": {"equal_mean_free_paths": 1.08, "equal_relaxation_times": 0.472}, "LAK": {"equal_mean_free_paths": 1.01, "equal_relaxation_times": 0.437}, "HSE06": {"equal_mean_free_paths": 0.967, "equal_relaxation_times": 0.363}, "r²SCAN with spin–orbit coupling": {"equal_mean_free_paths": 1.0, "equal_relaxation_times": 0.393}}, "its_mean_for_equal_paths": {"sign": "All 5 methods with a value have it positive, though they share that assumption.", "range_across_methods_1e-10_m3_C": 0.113, "as_percent_of_their_mean_size": 11.0}, "from_that_mean": {"r²SCAN": {"sign": "as of holes", "Hall_density_1e22_per_cm3": 6.01, "Hall_density_per_atom": 0.955, "Hall_mobility_for_each_nm_of_path_cm2_V_s": 1.09}, "PBEsol": {"sign": "as of holes", "Hall_density_1e22_per_cm3": 5.79, "Hall_density_per_atom": 0.921, "Hall_mobility_for_each_nm_of_path_cm2_V_s": 1.13}, "LAK": {"sign": "as of holes", "Hall_density_1e22_per_cm3": 6.18, "Hall_density_per_atom": 0.983, "Hall_mobility_for_each_nm_of_path_cm2_V_s": 1.06}, "HSE06": {"sign": "as of holes", "Hall_density_1e22_per_cm3": 6.46, "Hall_density_per_atom": 1.03, "Hall_mobility_for_each_nm_of_path_cm2_V_s": 1.03}, "r²SCAN with spin–orbit coupling": {"sign": "as of holes", "Hall_density_1e22_per_cm3": 6.23, "Hall_density_per_atom": 0.99, "Hall_mobility_for_each_nm_of_path_cm2_V_s": 1.04}}, "by_band_in_r²SCAN_for_equal_paths": {"about": "The bands near the Fermi level, upwards in energy, but for those with next to no part. Two that a screw axis sticks together on a face of the zone count as one.", "bands": [{"percent_of_the_conductivity": 3.7, "part_of_the_mean_Hall_coefficient_1e-10_m3_C": 0.274}, {"percent_of_the_conductivity": 54.7, "part_of_the_mean_Hall_coefficient_1e-10_m3_C": 1.37}, {"percent_of_the_conductivity": 41.6, "part_of_the_mean_Hall_coefficient_1e-10_m3_C": -0.605}]}, "magnetoresistance": {"about": "The rise of the resistivity in a field, in % and to no finer than 0.001, for equal paths. It depends only on the field times the path. A mean is over fields and currents along x, y and z. These values have no lab check.", "transverse_mean": {"r²SCAN": {"100 T nm": 0.92, "1000 T nm": 27.0}, "PBEsol": {"100 T nm": 0.94, "1000 T nm": 28.0}, "LAK": {"100 T nm": 0.9, "1000 T nm": 26.0}, "HSE06": {"100 T nm": 0.9, "1000 T nm": 26.0}, "r²SCAN with spin–orbit coupling": {"100 T nm": 0.81, "1000 T nm": 27.0}}, "longitudinal_mean": {"r²SCAN": {"100 T nm": 0.31, "1000 T nm": 8.1}, "PBEsol": {"100 T nm": 0.32, "1000 T nm": 8.2}, "LAK": {"100 T nm": 0.28, "1000 T nm": 7.8}, "HSE06": {"100 T nm": 0.29, "1000 T nm": 8.0}, "r²SCAN with spin–orbit coupling": {"100 T nm": 0.29, "1000 T nm": 8.3}}}, "Fermi_surface": {"r²SCAN": {"rho_lambda_1e-16_ohm_m2": 9.53, "mean_speed_1e5_m_s": 6.87, "ballistic_conductance_1e15_S_m2": {"(001)": 0.717, "(110)": 0.791, "(111)": 0.844}}, "PBEsol": {"rho_lambda_1e-16_ohm_m2": 9.56, "mean_speed_1e5_m_s": 6.47, "ballistic_conductance_1e15_S_m2": {"(001)": 0.712, "(110)": 0.789, "(111)": 0.843}}, "LAK": {"rho_lambda_1e-16_ohm_m2": 9.48, "mean_speed_1e5_m_s": 6.78, "ballistic_conductance_1e15_S_m2": {"(001)": 0.721, "(110)": 0.793, "(111)": 0.848}}, "HSE06": {"rho_lambda_1e-16_ohm_m2": 9.42, "mean_speed_1e5_m_s": 8.28, "ballistic_conductance_1e15_S_m2": {"(001)": 0.731, "(110)": 0.799, "(111)": 0.851}}, "r²SCAN with spin–orbit coupling": {"rho_lambda_1e-16_ohm_m2": 9.62, "mean_speed_1e5_m_s": 6.8, "ballistic_conductance_1e15_S_m2": {"(001)": 0.71, "(110)": 0.783, "(111)": 0.836}}}, "at_0_K": {"Hall_coefficient_1e-10_m3_C": {"r²SCAN": {"equal_mean_free_paths": 1.04, "equal_relaxation_times": 0.446}}, "largest_change_of_a_component_with_finer_meshes_and_sheets_in_r²SCAN": {"equal_mean_free_paths": {"1e-10_m3_C": 0.003, "percent_of_the_largest_component": 0.3}, "equal_relaxation_times": {"1e-10_m3_C": 0.003, "percent_of_the_largest_component": 0.7}}}, "copper_calculated_likewise": {"Hall_coefficient_at_295_K_1e-10_m3_C": {"with_the_phonons'_scattering": {"r²SCAN": -0.399, "PBEsol": -0.389, "RPBE": -0.477}, "equal_mean_free_paths": {"r²SCAN": -0.357, "PBEsol": -0.358, "LAK": -0.35, "HSE06": -0.375}, "equal_relaxation_times": {"r²SCAN": -0.452, "PBEsol": -0.453, "LAK": -0.444, "HSE06": -0.472}}, "transverse_magnetoresistance_at_100_T_nm_percent": {"r²SCAN": 0.027, "PBEsol": 0.027, "LAK": 0.027, "HSE06": 0.028}}, "structure_in_r²SCAN": {"conventional_cell": {"lengths_A": [6.3356, 6.3356, 6.3356], "angles_deg": [90.0, 90.0, 90.0]}, "primitive_vectors_A": [[0.0, 3.1678, 3.1678], [3.1678, 0.0, 3.1678], [3.1678, 3.1678, 0.0]], "fractional_sites": [["Sc", 0.0, 0.0, 0.0], ["Pd", 0.25, 0.25, 0.25], ["Pd", 0.75, 0.75, 0.75], ["Ga", 0.5, 0.5, 0.5]]}, "notes_on_the_results": {"doubts": ["In HSE06 the program warned of a possible lower state, with a gap or unpaired spins, though true metals can get that warning too. None was searched for.", "Its lattice has imaginary harmonic phonons at 295 K in r²SCAN, PBEsol and RPBE, of up to 4.7i meV. Whether the real crystal keeps this structure wasn't calculated."]}, "run_times": ["r²SCAN relaxation of the crystal, with a search for lower electronic states, in our DFT code (4 atoms): 43 s on 32 vCPUs (AMD EPYC 9755).", "r²SCAN Fermi sheets at 295 K, with their orbits in a magnetic field, in our DFT code (4 atoms): 289 s on 16 vCPUs (Intel Xeon).", "r²SCAN Fermi sheets at 0 K, with their orbits in a magnetic field, in our DFT code, 2 runs (4 atoms): 22 to 53 s each on 16 vCPUs (Intel Xeon).", "PBEsol Fermi sheets at 295 K, with their orbits in a magnetic field, in our DFT code (4 atoms): 248 s on 16 vCPUs (Intel Xeon).", "LAK Fermi sheets at 295 K, with their orbits in a magnetic field, in our DFT code (4 atoms): 71 s on 16 vCPUs (Intel Xeon).", "HSE06 Fermi sheets at 295 K, with their orbits in a magnetic field, in our DFT code (4 atoms): 143 s on 16 vCPUs (AMD EPYC).", "r²SCAN with spin–orbit coupling Fermi sheets at 295 K, with their orbits in a magnetic field, in our DFT code (4 atoms): 65 s on 16 vCPUs (AMD EPYC).", "r²SCAN phonons and their Hall coefficient, in our DFT code (4 atoms): 802 s on 32 vCPUs (AMD EPYC 9755).", "PBEsol relaxation of the crystal, with a search for lower electronic states, in our DFT code (4 atoms): 21 s on 32 vCPUs (Intel Xeon).", "PBEsol phonons and their Hall coefficient, in our DFT code (4 atoms): 822 s on 32 vCPUs (Intel Xeon).", "RPBE relaxation of the crystal, with a search for lower electronic states, in our DFT code (4 atoms): 18 s on 32 vCPUs (AMD EPYC).", "RPBE phonons and their Hall coefficient, in our DFT code (4 atoms): 791 s on 32 vCPUs (Intel Xeon)."]}